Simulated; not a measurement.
{"formula": "Hf2SeS2", "space_group": "Immm", "property": "orbital make-up of the electronic states", "method": {"name": "r²SCAN, with Löwdin's projections of the states", "program": "our DFT code", "known_error": "In our tests on 61 crystals, our DFT code and VASP agreed within 0.05 eV on a centre and 1 point on a share nine times in ten, but another choice of orbitals often changes a share by 10 to 60% of itself, and typically moves a centre by 0.1 eV, or by 0.3 for an early metal's d and 0.7 for a metal's p."}, "notes": ["Our DFT code projects the states on free atoms' orbitals, made orthogonal by Löwdin's method, and our own script averages over energy, so counts and shares are approximate.", "A shell's centre is the mean energy of the middle 80% of its filled states, over all its element's atoms, and its marks are the means around their 10% and 90% points. Its count includes its share of the bonds, so a formally empty shell has one too.", "Energies are from the Fermi level, and states are counted down to −17 eV. A shell may have gaps between its marks, so its centre is a mean and needn't be a level. Weight in a distant band can pull a mark far out, and the centre too.", "Densities of states are of both spins, and are converged to about 5%, except beside narrow peaks and in dips. Those at the Fermi level are averaged over about 0.1 eV, so beside a steep edge they take in its tail.", "The rest of the states lies in shells that aren't named, such as most elements' outer s, or in no orbital, as between the atoms. Most metals' empty p shells aren't projected on, so their neighbours' counts and shares take in part of that weight.", "These states are calculated without spin–orbit coupling, which would split Hf 5d and Se 4p."], "structure": {"cell": {"a": 3.679, "b": 5.043, "c": 11.198}, "sites": [["Hf", "4i", 0, 0, 0.1734], ["Se", "2b", 0, 0.5, 0.5], ["S", "4j", 0.5, 0, 0.3352]], "relaxed_in": "r²SCAN", "starting_structure": "a calculated one from the Alexandria database"}, "values": {"filled_shells": {"Hf 5d": {"electrons_per_atom": 3.0, "centre_eV": null, "lower_mark_eV": null, "upper_mark_eV": -0.4}, "Se 4p": {"electrons_per_atom": 4.6, "centre_eV": -4.35, "lower_mark_eV": -6.5, "upper_mark_eV": -2.5}, "S 3p": {"electrons_per_atom": 4.5, "centre_eV": -5.13, "lower_mark_eV": -6.8, "upper_mark_eV": -3.3}}, "states_at_the_fermi_level_per_eV_per_atom": 0.4, "mean_states_per_eV_per_atom_in_ranges_from_the_fermi_level": {"−1.5 to 0 eV": 0.26, "−0.3 to 0 eV": 0.4, "0 to 0.3 eV": 0.44, "0 to 1.5 eV": 0.5}, "shares_at_the_fermi_level_percent": {"Hf 5d": 75, "S 3p": 10, "Se 4p": 9, "the rest": 6}, "states_at_the_fermi_level_per_eV_per_atom_of_its_element": {"Hf 5d": 0.74, "Se 4p": 0.18, "S 3p": 0.099}}, "ground_state": {"method": "r²SCAN", "program": "our DFT code", "energy_above_hull_meV_per_atom": 97, "magnetic_order": "none"}, "notes_on_the_results": {"notes": ["Part of Hf 5d lies far down, among the s bands, which pull its lower mark down to −11.7 eV, and can pull its centre too, which comes out at −4.47 eV, so neither is given as a value.", "Within 1.5 eV of the Fermi level the density of states, per eV and atom and averaged over about 0.1 eV, is highest (0.61) at +1.30 eV. Within 1.5 eV of the Fermi level it is lowest (0.072) at the lower end of that range."]}, "run_times": {"this_property": ["Our DFT code, r²SCAN single point with density of states (5 atoms, 10×10×10 k-mesh, 19×19×19 k-mesh for the density of states): 40 s on 16 vCPUs (Intel Xeon)."]}}